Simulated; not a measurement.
{"formula": "Cu2HfTe2Se", "space_group": "C2/m", "property": "point defect", "of": {"defect": "Te vacancy", "site": ["Te", "4i", 0.419, 0, 0.6294]}, "method": {"name": "DD-RSH-CAM supercell at one k-point, with the atoms held where r²SCAN left them after a search in PBEsol, and corrected for its size", "program": "VASP 6.6.1, with our DFT code for the band gap and the permittivities, and pydefect 0.10.1 for the correction", "known_error": "Seven anion vacancies' levels were 0.2 eV from measured ones on average."}, "notes": ["Only the nearest neighbours are listed, so longer bonds may be left out.", "The remaining notes are on the crystal's structure and ground state.", "r²SCAN puts Cu's and Ag's filled d levels too high, so such a compound's gap is typically 0.6 to 1.1 eV too narrow, and can close."], "caution": "Some of these results are doubtful; see the notes after them.", "structure": {"cell": {"a": 19.885, "b": 4.021, "c": 7.238, "beta": 98.39}, "sites": [["Cu", "4i", 0.0451, 0, 0.1569], ["Cu", "4i", 0.287, 0, 0.5761], ["Hf", "4i", 0.3579, 0, 0.9488], ["Te", "4i", 0.2498, 0, 0.2166], ["Te", "4i", 0.419, 0, 0.6294], ["Se", "4i", 0.083, 0, 0.854]], "relaxed_in": "r²SCAN", "starting_structure": "a calculated one from the Open Quantum Materials Database"}, "values": {"host_band_gap_eV": 0.99, "stable_charges": [2, 0], "transition_levels": [{"charges": "+2/0", "above_valence_band_eV": 0.12, "below_conduction_band_eV": 0.87}]}, "ground_state": {"method": "r²SCAN", "program": "our DFT code", "energy_above_hull_meV_per_atom": 14, "magnetic_order": "none"}, "notes_on_the_results": {"notes": ["Charges from +2 to −2 were calculated, in a supercell of 48 atoms whose images lie 10.8 Å apart. There, at one mean-value k-point, away from Γ, VASP relaxed 13 defect structures with PBEsol, and then, with r²SCAN, the best at each charge that the defect held. A relaxation stops, often at its first step in the second functional, once it is predicted to gain under 4 meV more in the first or 8 meV in the second, and that gain is counted. One that runs out of steps may have up to 50 meV left. The size correction (after Kumagai and Oba) uses a static permittivity of 11 to 20 by axis. Of two sites it is on the one that is lowest at a charge of +2, by 0.72 eV in PBEsol. Its other charges were started only there, and on another site its levels may differ.", "VASP then ran DD-RSH-CAM on five of the defect's structures and on the perfect cell, with the atoms held. Those are the states that were stable in r²SCAN or might become so, and the hybrid hasn't tested any other charge. The valence-band top is the perfect cell's highest level, moved by r²SCAN's step from its k-point to the true top, and the gap of 1.0 eV is DD-RSH-CAM's by our DFT code. These values leave out spin–orbit coupling, which narrows the ground state's gap by 0.09 eV. DD-RSH-CAM's share of exact exchange falls from 100% at short range to 9% at long range, which is the inverse of the crystal's electronic permittivity, and is half way between at 0.4 Å. Where a band edge is made of d levels whose shell isn't full, DD-RSH-CAM's gap can be far too wide: by 1 to 3 eV in the monoxides from MnO to NiO (Liu et al., 2020, J. Phys.: Condens. Matter 32, 015502). In our tests it is 0.7 eV too wide in TiO₂, whose shell is empty, and in LiCoO₂, whose cobalt has no moment, it is 6.5 eV where HSE06 gives 4.2. In our tests DD-RSH-CAM gives Cu₂O its measured gap, but makes those of CuCl, CuBr and CuI 0.5 to 0.8 eV too wide.", "As the Fermi level rises through the gap, the defect's charge goes from +2 to 0. (+2/0) lies 0.12 eV above the valence-band top and 0.87 eV below the conduction-band bottom. It takes more than one electron at once (negative U), and there the charge +1 lies 0.17 eV higher. No negative state was found to be stable in the gap (though the crossing (0/−1) lies only 0.17 eV inside the conduction band).", "Counting from the valence-band top, the study from r²SCAN's energies, in HSE06's gap of 0.9 eV, has (+2/0) at 0.15 eV. That puts (+2/0) 0.74 eV below HSE06's conduction-band bottom.", "At a charge of +2, its 3 nearest Cu (at first 2.58 Å away) move about 0.5 Å outwards, and its nearest Hf (at first 2.76 Å away) moves about 0.45 Å outwards. At a charge of 0, one Cu atom nearby moves 1.2 Å towards the site, and then has 2 Cu at 2.49 to 2.70 Å, 1 Se at 2.62 Å, 2 Hf at 2.63 to 3.18 Å and 1 Te at 2.68 Å, while one other Cu atom moves 1.2 Å towards the site.", "At a charge of 0, DD-RSH-CAM leaves a force of 0.8 eV/Å, net of any in the perfect cell, on an atom, so that state might gain up to some tenths of an eV by relaxing.", "That near the valence-band top, and at so high a charge, (+2/0) may not lie in the gap at all, given the error of the correction for the cell's size."]}, "run_times": {"this_property": ["Our DFT code, r²SCAN DFPT permittivity and Born charges with their ground state (12 atoms, 135 k-points, 375-point k-mesh for the density and further k-points of its own for the field's response): 5.2 min on 16 vCPUs (Intel Xeon).", "Our DFT code, RPA@r²SCAN dielectric matrix at one q-point with its ground state (12 atoms, 4 k-points, 1,194 empty bands, 150 eV screening cutoff): 44 s on 16 vCPUs (AMD EPYC).", "Our DFT code, DD-RSH-CAM single point, 2 runs (12 atoms, 64 k-points): 3.2 to 3.8 min each on 16 vCPUs (AMD EPYC).", "Our DFT code, DD-RSH-CAM's screened stand-in single point with band energies (12 atoms, 64 k-points, bands at 4 k-points): 5.2 min on 16 vCPUs (AMD EPYC).", "Our DFT code, r²SCAN single point (12 atoms, 36 k-points): 14 s on 4 vCPUs (AMD EPYC).", "Our DFT code, HSE06 single point with band energies (12 atoms, 64 k-points, bands at 4 k-points): 6.8 min on 16 vCPUs (AMD EPYC).", "Our DFT code, HSE06 single point (12 atoms, 64 k-points): 3.2 min on 16 vCPUs (AMD EPYC).", "Our DFT code, r²SCAN single point with band energies (12 atoms, 80 k-points, bands at 4 k-points): 19 s on 4 vCPUs (AMD EPYC).", "Our DFT code, r²SCAN DFPT Γ-point phonons, permittivity and Born charges with their ground state (12 atoms, 135 k-points, 375-point k-mesh for the density and further k-points of its own for the field's response): 5.8 min on 16 vCPUs (AMD EPYC).", "pydefect, finite-size charge corrections, 24 runs: 2 to 3 s each on 4 vCPUs, summing to 56 s.", "Its runs, timed or not, include those on the perfect crystal, and the semilocal search for the defect's structures."]}}